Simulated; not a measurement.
{"formula": "CaY2F8", "space_group": "Fmm2", "property": "relaxed structure and formation energy", "method": {"name": "r²SCAN", "program": "dft", "known_error": "On oxides and halides in our tests, it missed measured formation enthalpies by 0.07 eV per atom and volumes by 1% on average. Its competing phases and elements may have used one too. Put on one zero, their energies agreed within 0.13 meV per atom in nine of ten, but about one magnetic run in fifty ended in another state."}, "notes": ["A learned potential took the relaxation's first steps, and DFT finished it. No distortion of lower symmetry was looked for, except any that an order of spins or orbitals brings, so the crystal may be unstable against one.", "The hull is built from a list of measured and predicted phases of these elements, in the same method. Most of those were relaxed by a learned potential and then loosely by DFT, which in a few left the potential's cell as it was.", "In our tests the cohesive energies of 22 transition metals missed by 0.4 eV per atom on average, and a compound carries its elements' errors in proportion.", "A label such as F1 counts that element's sites, in the structure's order.", "The formation energy is relative to fcc Ca, hcp Y (ferromagnetic in r²SCAN, unlike the real metal; the moments lower that metal by about 40 meV per Y atom) and F₂ molecules.", "The gap of a halide in r²SCAN is typically 25 to 35% too narrow, by our tests."], "caution": "Some of these results are doubtful; see the notes after them.", "values": {"formation_energy_eV_per_atom": -4.368, "energy_above_hull_meV_per_atom": 52, "cohesive_energy_eV_per_atom": 5.95, "band_gap_eV": 8.11, "gap_is_direct": false, "least_direct_gap_eV": 8.13, "density_g_per_cm3": 3.84, "volume_Å3_per_atom": 14.55, "magnetic_order": "none", "dimensions_of_bonding": 3, "is_polar": true, "nearest_neighbours_Å": {"Ca–F": 2.17, "Y–F": 2.24}, "neighbours": {"Ca": "7 F (1 at 2.17, 4 at 2.22 and 2 at 2.73 Å)", "Y": "8 F (4 at 2.24, 2 at 2.28 and 2 at 2.37 Å) [YF₈ triangular dodecahedron]", "F1": "1 Ca at 2.17 Å and 2 Y at 2.28 Å", "F2": "2 Y at 2.28 Å (115° apart)", "F3": "2 Y at 2.24 Å (167° apart) and 1 Ca at 2.73 Å", "F4": "1 Ca at 2.22 Å and 2 Y at 2.24 and 2.37 Å"}, "shortest_distances_of_other_pairs_Å": {"Ca–Y": 3.53, "Y–Y": 3.84}, "lowest_mixture_of_other_formulas": [{"formula": "YF3", "space_group": "Pnma", "share_of_atoms": 0.727, "formation_energy_eV_per_atom": -4.486, "structure_is_from": "the Materials Project"}, {"formula": "CaF2", "space_group": "Fm-3m", "share_of_atoms": 0.273, "formation_energy_eV_per_atom": -4.245, "structure_is_from": "the Materials Project"}], "energy_above_that_mixture_meV_per_atom": 52}, "structure": {"cell": {"a": 7.135, "b": 10.721, "c": 8.369}, "sites": [["Ca", "4a", 0, 0, 0], ["Y", "8c", 0, 0.1791, 0.4068], ["F", "4a", 0, 0, 0.2593], ["F", "4a", 0, 0, 0.5527], ["F", "8c", 0, 0.2281, 0.1462], ["F", "16e", 0.1922, 0.1404, 0.8957]], "relaxed_in": "r²SCAN", "before_relaxation": {"source": "a calculated one from the Alexandria database", "space_group": "Fmm2", "cell": {"a": 7.23, "b": 10.923, "c": 8.42}, "sites": [["Ca", "4a", 0, 0, 0], ["Y", "8c", 0, 0.1804, 0.4099], ["F", "4a", 0, 0, 0.2612], ["F", "4a", 0, 0, 0.5534], ["F", "8c", 0, 0.2318, 0.1513], ["F", "16e", 0.1932, 0.1406, 0.9017]]}}, "notes_on_the_results": {"notes": ["In a separate calculation of its elastic constants at 0 K, a strain lowered the structure's energy, so it came out mechanically unstable. These values are for it undistorted.", "Through its 7 F, Ca shares faces with 2 Y, edges with 2 Y, and corners with 4 Y. Through its 8 F, Y shares a face with 1 Ca, edges with 1 Ca and 3 Y, and corners with 2 Ca and 2 Y.", "Another structure of this formula, one built by analogy with a form of BaY₂F₈, in space group C2/m, lies 12 meV per atom above the crystal.", "No moments survive from a start with parallel spins.", "The band gap is indirect, from a point near k = (0.67, 0, 0) to Γ. The least direct gap lies at Γ. Here k is in the reciprocal axes of the conventional cell."]}, "run_times": {"relaxation_and_ground_state": ["The learned potential PET-MAD, first guess at the structure, which DFT may not use (11 atoms): 15 s on 4 vCPUs (Intel Xeon).", "r²SCAN single point, 2 runs (11 atoms): 15 s (4×4×4 k-mesh, spin-polarised) and 21 s (245 k-points) on 4 vCPUs (AMD EPYC).", "r²SCAN relaxation (11 atoms, 4×4×4 k-mesh, 5 steps): 16 s on 4 vCPUs (AMD EPYC).", "r²SCAN single point with band energies, 2 runs (11 atoms, 75 k-points): 11 s (bands at 24 k-points) and 33 s (bands at 82 k-points) on 4 vCPUs (AMD EPYC).", "Together these used 7.4 vCPU-minutes."]}}